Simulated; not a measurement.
{"material": "amorphous SiO₂/largely crystalline HfO₂ with an oxide layer of 50% Ge and 50% In", "family": "dipole layers between amorphous silica and largely crystalline hafnia", "design": {"dopant": "In", "codopant": "Ge", "share": 50}, "added_cations_1e14_per_cm2": {"Ge": 3.63, "In": 3.63}, "method": "Learned potentials made this structure. NEP89 quenched the two films, and PET-MAD relaxed them, and then, with every mass set to 25 u, melted the middle of the stack at 5000 K, held it at 3200 K for 4.5 ps, cooled it to 1400 K in 9 ps and then to 100 K, and relaxed it. r²SCAN at 500 eV (PAW, Γ point, dipole correction) then relaxed it for up to 12 steps, towards 0.12 eV/Å. Atoms tagged 0 stayed where the potentials put them, and those tagged 2 moved as one body. The undoped stacks' and crystalline oxides' values were calculated beforehand in the DFT code, with the same PAW files. A threshold shift is the vacuum step of a blank, which is the same stack with a layer of HfO₂, less this stack's.", "check_against_measurements": "This method missed its check: for six elements, differences between mean shifts were 0.32 V off, where 0.25 was allowed and predicting no change gives 0.44. That supports a large change's direction, and not its size. The other quantities are unchecked. No measured shift was compared for Ge. No measured shift was compared for In.", "limits": "There is no silicon channel, gate metal or fixed charge, and the layer was put at the interface by hand. The potentials have no explicit long-range electrostatics. PET-MAD's energies favour large dipoles more than r²SCAN's do, so it probably exaggerates differences between layers. The slab's free faces can set its gap. The melt's height is fixed by an assumed volume for each oxide, which the added thickness mostly repeats.", "note": "This is one small glass. Its step scatters from glass to glass by 0.6 to 1.2 V, depending on the layer, so only the mean of many is a prediction. A state's shares are as the DFT code divides it among the atoms, and another division would give other shares.", "zero_of_the_shifts": "The blank only adds HfO₂ to HfO₂, which should shift nothing, yet its vacuum step lies 0.26 ± 0.05 V from that of the stack with no layer, for an unknown cause. So the zero of these shifts is unsure by about that much, and those from the blank were mostly more negative than the measured ones. This layer's mean shift is negative from the blank and positive from the stack with no layer, so the calculation doesn't show which way it moves a threshold.", "threshold_shift_of_all_cells_V": {"mean": -0.031, "standard_error": 0.067, "cells": 126, "mean_from_the_stack_with_no_layer": 0.234}, "r2SCAN": {"vacuum_step_hafnia_less_silica_eV": -1.445, "slab_gap_eV": 3.177, "highest_filled_state_shares": {"Si": 0.0, "O": 0.96, "Hf": 0.03, "Ge": 0.0, "In": 0.0}, "lowest_empty_state_shares": {"Si": 0.03, "O": 0.56, "Hf": 0.03, "Ge": 0.08, "In": 0.3}, "threshold_shift_V": -0.16, "largest_force_left_eV_per_angstrom": 0.082, "dopants": {"Ge": {"effective_coordination_number": 4.2, "oxygen_bond_angstrom": 1.79, "share_of_its_oxygens_on_Si": 0.22, "share_of_its_oxygens_on_Hf": 0.56}, "In": {"effective_coordination_number": 4.14, "oxygen_bond_angstrom": 2.085, "share_of_its_oxygens_on_Si": 0.38, "share_of_its_oxygens_on_Hf": 0.56}}, "Si_O_Si_bridges": 42, "oxygens_on_one_Si": 12, "O_O_bonds": 0}, "structure_from_the_learned_potentials": {"cell_angstrom": [10.5, 10.5, 29.0], "elements": "Si Si O O Si O O Si O Si Si Si O O O O Si Si O O O O Si O O O O O Si O Si O O O O O Si O Si O Si O O O O O O O O O Si O Si Si Si Si O Si O O O O O Si Si O O O O O O Si O Hf O Hf O O O O O O O O O Hf O Hf Hf O O O O O O Hf Hf O Hf Hf O O O O O O Hf Hf O Hf Hf Hf O O Hf O Hf O O Hf O Hf O O Hf Hf O Hf O O O O O O Hf O O O O Hf O Hf O O Ge O O Ge O O In O O O O Ge O O O In O O In O In Ge", "tags": "0110000100011010001011010101101001010110101110000001011100011110110101012221211111212112122112121111211222211121222122222222121122211122112211111111111111111111111111", "positions_angstrom": [[4.136, 7.156, 6.284], [8.862, 9.812, 16.687], [7.693, 2.69, 11.302], [8.192, 3.64, 8.603], [0.783, 10.255, 5.936], [3.46, 0.611, 8.969], [5.888, 6.121, 8.503], [4.449, 6.385, 11.692], [10.328, 5.417, 7.881], [1.398, 2.364, 6.43], [1.23, 7.497, 5.856], [8.666, 8.515, 12.257], [7.081, 8.58, 12.436], [1.045, 3.868, 6.006], [1.89, 1.99, 10.32], [9.166, 0.664, 8.802], [3.33, 0.616, 7.361], [4.938, 7.411, 8.9], [5.088, 6.519, 13.194], [4.761, 0.127, 6.822], [4.66, 9.991, 14.072], [9.39, 8.845, 13.705], [5.347, 4.935, 7.481], [3.65, 0.65, 11.883], [4.253, 4.158, 8.39], [9.262, 7.028, 11.968], [7.31, 9.97, 7.038], [1.124, 6.606, 9.961], [9.776, 9.663, 9.632], [4.71, 5.647, 6.165], [8.653, 3.392, 10.155], [0.608, 2.029, 7.811], [0.932, 1.259, 5.301], [0.696, 10.44, 9.696], [3.703, 7.352, 7.843], [4.926, 4.972, 11.027], [5.804, 9.42, 7.106], [4.436, 2.552, 10.419], [9.558, 5.442, 12.021], [8.168, 1.87, 6.656], [0.581, 1.595, 9.432], [9.794, 10.191, 6.533], [8.222, 2.335, 14.101], [5.979, 1.473, 12.884], [2.852, 6.377, 11.985], [0.265, 6.257, 5.412], [1.03, 7.616, 7.485], [5.348, 8.243, 6.038], [2.071, 10.156, 6.955], [5.714, 8.797, 8.61], [7.937, 3.423, 7.029], [10.024, 2.56, 10.186], [8.584, 0.428, 7.28], [3.352, 1.342, 10.428], [4.064, 4.045, 9.994], [1.777, 5.619, 11.049], [6.418, 3.913, 6.852], [10.377, 4.962, 6.319], [2.784, 7.264, 5.428], [4.652, 7.466, 10.497], [0.636, 5.088, 12.001], [8.893, 4.911, 10.648], [6.573, 4.019, 13.369], [0.256, 6.779, 8.65], [4.51, 0.892, 13.286], [9.093, 9.57, 11.096], [2.973, 2.084, 6.732], [9.734, 8.113, 9.059], [0.846, 8.879, 5.085], [2.529, 4.481, 10.212], [8.918, 4.305, 6.074], [7.163, 2.573, 12.846], [3.523, 0.369, 23.851], [10.143, 7.367, 22.387], [6.009, 2.117, 22.087], [0.567, 3.979, 18.079], [6.007, 5.616, 22.094], [4.624, 7.336, 20.24], [7.48, 0.034, 16.396], [10.166, 0.301, 16.409], [4.586, 3.884, 20.292], [0.29, 6.436, 14.905], [0.758, 9.115, 22.095], [7.341, 3.963, 19.872], [0.756, 5.618, 22.1], [3.132, 9.069, 19.769], [4.568, 0.114, 16.839], [2.23, 2.118, 23.479], [6.202, 0.639, 17.932], [8.772, 3.866, 23.856], [8.733, 2.122, 21.891], [2.096, 7.136, 20.154], [4.87, 2.303, 18.256], [3.486, 2.124, 21.895], [1.236, 8.804, 18.532], [10.143, 3.867, 22.384], [0.383, 0.25, 18.547], [1.895, 5.932, 17.901], [3.567, 2.089, 19.755], [8.55, 2.303, 19.721], [6.008, 9.116, 22.092], [5.513, 7.904, 16.048], [9.886, 0.349, 20.282], [3.484, 9.115, 21.898], [3.521, 3.866, 23.853], [8.73, 5.616, 21.899], [2.229, 5.616, 23.484], [5.845, 7.287, 18.551], [10.052, 5.849, 18.346], [8.091, 4.513, 14.996], [2.229, 9.115, 23.482], [8.068, 9.282, 19.948], [8.772, 0.37, 23.846], [8.77, 7.367, 23.857], [7.478, 9.115, 23.48], [9.894, 3.982, 20.133], [10.146, 0.367, 22.378], [6.331, 3.866, 23.905], [3.48, 5.616, 21.897], [7.48, 2.118, 23.476], [3.52, 7.366, 23.852], [4.896, 0.368, 22.381], [6.333, 0.369, 23.905], [1.08, 3.865, 23.911], [3.323, 5.467, 19.707], [7.478, 5.616, 23.482], [7.289, 0.656, 19.86], [6.139, 3.992, 18.142], [1.083, 0.368, 23.905], [1.08, 7.369, 23.915], [6.33, 7.367, 23.908], [7.428, 2.345, 17.93], [3.978, 8.37, 18.112], [2.733, 8.368, 15.614], [4.892, 3.866, 22.38], [8.732, 9.113, 21.897], [7.302, 7.368, 20.079], [9.883, 7.448, 20.214], [0.758, 2.119, 22.092], [4.893, 7.365, 22.381], [6.513, 9.187, 18.542], [8.512, 5.7, 19.76], [6.253, 4.265, 16.038], [4.503, 0.254, 20.202], [2.393, 2.946, 15.02], [9.536, 3.848, 16.269], [7.234, 5.8, 18.114], [9.414, 7.46, 14.815], [9.091, 4.684, 13.322], [2.165, 3.713, 19.38], [2.079, 6.469, 15.843], [7.91, 6.528, 14.81], [3.875, 2.197, 14.255], [1.78, 3.007, 16.68], [10.196, 2.155, 18.402], [0.724, 7.137, 18.989], [2.989, 4.692, 14.924], [2.2, 0.537, 19.318], [9.142, 9.606, 18.299], [5.966, 8.309, 14.063], [9.177, 8.298, 16.309], [1.086, 2.333, 14.096], [9.946, 2.028, 15.254], [4.665, 5.523, 18.225], [4.967, 4.634, 14.407], [4.144, 9.001, 16.4]]}, "structure_after_r2SCAN": {"cell_angstrom": [10.5, 10.5, 29.0], "elements": "Si Si O O Si O O Si O Si Si Si O O O O Si Si O O O O Si O O O O O Si O Si O O O O O Si O Si O Si O O O O O O O O O Si O Si Si Si Si O Si O O O O O Si Si O O O O O O Si O Hf O Hf O O O O O O O O O Hf O Hf Hf O O O O O O Hf Hf O Hf Hf O O O O O O Hf Hf O Hf Hf Hf O O Hf O Hf O O Hf O Hf O O Hf Hf O Hf O O O O O O Hf O O O O Hf O Hf O O Ge O O Ge O O In O O O O Ge O O O In O O In O In Ge", "tags": "0110000100011010001011010101101001010110101110000001011100011110110101012221211111212112122112121111211222211121222122222222121122211122112211111111111111111111111111", "positions_angstrom": [[4.136, 7.156, 6.284], [8.464, 10.059, 16.209], [7.61, 2.662, 11.186], [8.192, 3.64, 8.603], [0.783, 10.255, 5.936], [3.46, 0.611, 8.969], [5.888, 6.121, 8.503], [4.364, 6.423, 11.636], [10.328, 5.417, 7.881], [1.398, 2.364, 6.43], [1.23, 7.497, 5.856], [8.52, 8.555, 12.083], [6.925, 8.555, 12.181], [1.045, 3.868, 6.006], [1.854, 1.998, 10.292], [9.166, 0.664, 8.802], [3.33, 0.616, 7.361], [4.938, 7.411, 8.9], [5.006, 6.529, 13.117], [4.761, 0.127, 6.822], [4.572, 9.963, 13.981], [9.133, 8.964, 13.55], [5.347, 4.935, 7.481], [3.566, 0.568, 11.811], [4.253, 4.158, 8.39], [9.201, 7.094, 11.856], [7.31, 9.97, 7.038], [1.102, 6.632, 9.968], [9.771, 9.666, 9.579], [4.71, 5.647, 6.165], [8.635, 3.39, 10.136], [0.608, 2.029, 7.811], [0.932, 1.259, 5.301], [0.692, 10.43, 9.682], [3.703, 7.352, 7.843], [4.837, 5.008, 10.981], [5.804, 9.42, 7.106], [4.362, 2.568, 10.459], [9.476, 5.505, 11.958], [8.168, 1.87, 6.656], [0.544, 1.589, 9.422], [9.794, 10.191, 6.533], [8.023, 2.435, 13.979], [5.877, 1.43, 12.775], [2.781, 6.373, 11.973], [0.265, 6.257, 5.412], [1.03, 7.616, 7.485], [5.348, 8.243, 6.038], [2.071, 10.156, 6.955], [5.714, 8.797, 8.61], [7.937, 3.423, 7.029], [9.998, 2.552, 10.194], [8.584, 0.428, 7.28], [3.301, 1.337, 10.404], [3.992, 4.046, 9.978], [1.706, 5.612, 11.047], [6.418, 3.913, 6.852], [10.377, 4.962, 6.319], [2.784, 7.264, 5.428], [4.573, 7.506, 10.467], [0.55, 5.125, 12.006], [8.866, 4.921, 10.589], [6.375, 4.029, 13.113], [0.256, 6.779, 8.65], [4.409, 0.881, 13.186], [8.991, 9.631, 10.98], [2.973, 2.084, 6.732], [9.722, 8.114, 9.027], [0.846, 8.879, 5.085], [2.453, 4.476, 10.198], [8.918, 4.305, 6.074], [7.013, 2.58, 12.699], [3.127, 0.668, 23.304], [9.747, 7.666, 21.84], [5.613, 2.417, 21.54], [0.143, 4.265, 17.694], [5.61, 5.916, 21.547], [4.205, 7.623, 19.684], [7.049, 0.198, 15.875], [9.814, 0.469, 15.914], [4.259, 4.182, 19.701], [0.072, 6.596, 14.71], [0.362, 9.414, 21.548], [6.988, 4.231, 19.436], [0.359, 5.917, 21.553], [2.756, 9.344, 19.193], [4.136, 0.371, 16.396], [1.834, 2.417, 22.932], [5.788, 0.902, 17.435], [8.375, 4.165, 23.309], [8.336, 2.422, 21.344], [1.675, 7.435, 19.625], [4.435, 2.55, 17.724], [3.089, 2.424, 21.348], [0.807, 9.079, 17.965], [9.746, 4.166, 21.837], [-0.004, 0.53, 18.029], [1.528, 6.106, 17.456], [3.139, 2.344, 19.216], [8.154, 2.53, 19.203], [5.612, 9.415, 21.545], [5.28, 8.092, 15.822], [9.5, 0.659, 19.773], [3.087, 9.414, 21.351], [3.125, 4.166, 23.306], [8.333, 5.915, 21.352], [1.833, 5.915, 22.937], [5.434, 7.564, 17.964], [9.659, 6.164, 17.832], [7.754, 4.623, 14.805], [1.832, 9.415, 22.935], [7.613, 9.567, 19.448], [8.375, 0.669, 23.299], [8.374, 7.666, 23.31], [7.082, 9.415, 22.933], [9.535, 4.279, 19.564], [9.75, 0.667, 21.832], [5.934, 4.165, 23.358], [3.084, 5.915, 21.35], [7.084, 2.417, 22.929], [3.124, 7.665, 23.305], [4.5, 0.667, 21.834], [5.936, 0.668, 23.358], [0.684, 4.165, 23.364], [2.92, 5.776, 19.17], [7.082, 5.915, 22.935], [6.852, 0.949, 19.402], [5.675, 4.235, 17.837], [0.687, 0.667, 23.358], [0.684, 7.668, 23.368], [5.934, 7.667, 23.361], [7.012, 2.614, 17.467], [3.532, 8.626, 17.531], [2.568, 8.442, 14.973], [4.496, 4.166, 21.833], [8.336, 9.412, 21.35], [6.892, 7.641, 19.529], [9.467, 7.769, 19.684], [0.362, 2.418, 21.545], [4.496, 7.664, 21.834], [6.046, 9.488, 18.1], [8.097, 6.006, 19.227], [5.894, 4.409, 15.717], [4.118, 0.539, 19.659], [2.174, 2.958, 14.715], [9.29, 4.096, 15.98], [6.825, 6.02, 17.62], [9.197, 7.583, 14.66], [8.904, 4.776, 13.226], [1.795, 3.968, 18.919], [1.956, 6.595, 15.455], [7.659, 6.675, 14.563], [3.73, 2.225, 14.041], [1.358, 2.942, 16.284], [9.79, 2.405, 17.907], [0.299, 7.447, 18.472], [2.732, 4.698, 14.635], [1.808, 0.794, 18.812], [8.663, 10.037, 17.833], [6.043, 8.208, 13.935], [8.776, 8.483, 16.078], [0.945, 2.398, 13.657], [9.858, 2.306, 14.927], [4.24, 5.809, 17.67], [4.683, 4.555, 14.064], [3.883, 9.267, 15.771]]}, "run_times": ["melt and quench of 2 cells with the learned potential PET-MAD, 64 runs (166 atoms): 2,093 to 8,731 s each on 4 vCPUs (AMD EPYC, Intel Xeon).", "r²SCAN relaxation, 128 runs (166 atoms): 123 to 1,197 s each on 16 vCPUs (AMD EPYC, Intel Xeon).", "HSE06 single point, 4 runs (166 atoms): 577 to 977 s each on 16 vCPUs (AMD EPYC, Intel Xeon)."]}